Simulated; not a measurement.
{"formula": "Zn3Ga2Al2", "space_group": "P-1", "property": "orbital make-up of the electronic states", "method": {"name": "r²SCAN, with Löwdin's projections of the states", "program": "our DFT code", "known_error": "In our tests on 61 crystals, our DFT code and VASP agreed within 0.05 eV on a centre and 1 point on a share nine times in ten, but another choice of orbitals often changes a share by 10 to 60% of itself, and typically moves a centre by 0.1 eV, or by 0.3 for an early metal's d and 0.7 for a metal's p."}, "notes": ["Our DFT code projects the states on free atoms' orbitals, made orthogonal by Löwdin's method, and our own script averages over energy, so counts and shares are approximate.", "A shell's centre is the mean energy of the middle 80% of its filled states, over all its element's atoms, and its marks are the means around their 10% and 90% points. Its count includes its share of the bonds, so a formally empty shell has one too.", "In our tests against measurement (in arXiv:1505.05245 and arXiv:2007.11150), r²SCAN put the d states of Zn and Cd 1.6 to 3.2 eV too high.", "Energies are from the Fermi level, and states are counted down to −17 eV. A shell may have gaps between its marks, so its centre is a mean and needn't be a level. Weight in a distant band can pull a mark far out, and the centre too.", "Densities of states are of both spins, and are converged to about 5%, except beside narrow peaks and in dips. Those at the Fermi level are averaged over about 0.1 eV, so beside a steep edge they take in its tail.", "The rest of the states lies in shells that aren't named, such as most elements' outer s, or in no orbital, as between the atoms. Most metals' empty p shells aren't projected on, so their neighbours' counts and shares take in part of that weight.", "The remaining notes are on the crystal's structure and ground state.", "The crystal's structure is within 0.1 Å of space group C2/m."], "structure": {"cell": {"a": 4.488, "b": 5.123, "c": 6.143, "alpha": 106.24, "beta": 102.65, "gamma": 110.98}, "sites": [["Zn", "1a", 0, 0, 0], ["Zn", "2i", 0.2647, 0.2647, 0.5292], ["Ga", "2i", 0.1174, 0.6182, 0.2364], ["Al", "2i", 0.3745, 0.8741, 0.7491]], "relaxed_in": "r²SCAN", "starting_structure": "a calculated one from the Alexandria database"}, "values": {"filled_shells": {"Zn 3d": {"electrons_per_atom": 9.9, "centre_eV": -7.9, "lower_mark_eV": -8.3, "upper_mark_eV": -7.5}, "Ga 4s": {"electrons_per_atom": 1.3, "centre_eV": -6.29, "lower_mark_eV": -10.1, "upper_mark_eV": -1.6}, "Ga 4p": {"electrons_per_atom": 2.5, "centre_eV": -3.86, "lower_mark_eV": -8.5, "upper_mark_eV": -0.7}, "Al 3p": {"electrons_per_atom": 2.5, "centre_eV": -4.15, "lower_mark_eV": -8.9, "upper_mark_eV": -0.8}}, "states_at_the_fermi_level_per_eV_per_atom": 0.32, "mean_states_per_eV_per_atom_in_ranges_from_the_fermi_level": {"−1.5 to 0 eV": 0.32, "−0.3 to 0 eV": 0.3, "0 to 0.3 eV": 0.3, "0 to 1.5 eV": 0.32}, "shares_at_the_fermi_level_percent": {"Ga 4p": 30, "Al 3p": 28, "Ga 4s": 7, "Zn 3d": 2, "the rest": 34}, "states_at_the_fermi_level_per_eV_per_atom_of_its_element": {"Zn 3d": 0.014, "Ga 4s": 0.074, "Ga 4p": 0.33, "Al 3p": 0.31}}, "ground_state": {"method": "r²SCAN", "program": "our DFT code", "energy_above_hull_meV_per_atom": 94, "magnetic_order": "none"}, "notes_on_the_results": {"notes": ["Within 1.5 eV of the Fermi level the density of states, per eV and atom and averaged over about 0.1 eV, is highest (0.36) at +1.30 eV. Within 1.5 eV of the Fermi level it is lowest (0.28) at −0.30 eV."]}, "run_times": {"this_property": ["Our DFT code, r²SCAN single point with density of states (7 atoms, 504 k-points, 3,060-point k-mesh for the density of states): 51 s on 16 vCPUs (Intel Xeon)."]}}